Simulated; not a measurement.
{"formula": "Rb3Li2HgF8", "space_group": "P-3m1", "property": "magnetocrystalline anisotropy and orbital moments", "method": {"name": "r²SCAN with spin–orbit coupling, by second variation with a local stand-in for r²SCAN's exchange–correlation kernel in the spins' response", "program": "dft", "known_error": "On 20 ferromagnetic metals in our tests, given their measured structures and orders, it had the measured easy direction for 15 and the anisotropy constant within a factor of two for 10, but another order can reverse its sign."}, "notes": ["These values belong to the calculated collinear order, which may well not be the real one, and another order would have others.", "The finest k-mesh has 1,920 points, with 135 empty bands and a smearing of 0.1 eV.", "An element's sites are numbered as they come in the structure.", "The remaining notes are on the crystal's structure and ground state.", "Without a U, r²SCAN can turn an insulating oxide or halide with moments into a metal.", "r²SCAN can give a metal moments that are too large, or that the real one lacks, and can choose the wrong order."], "caution": "The crystal's structure or ground state is in some doubt; see the notes after the results.", "values": {"anisotropy_constant_MJ_per_m3": null}, "structure": {"cell": {"a": 5.95, "c": 7.766}, "sites": [["Rb", "1a", 0, 0, 0], ["Rb", "2d", "1/3", "2/3", 0.3368], ["Li", "2d", "1/3", "2/3", 0.7764], ["Hg", "1b", 0, 0, 0.5], ["F", "2d", "1/3", "2/3", 1], ["F", "6i", 0.1699, 0.8301, 0.6719]], "relaxed_in": "r²SCAN", "starting_structure": "a calculated one from the Alexandria database"}, "ground_state": {"method": "r²SCAN", "program": "dft", "energy_above_hull_meV_per_atom": 64, "magnetic_order": "ferromagnetic"}, "notes_on_the_results": {"notes": ["None of the figures below is given as a value, since it is an oxide or a halide that comes out as a metal, which is often false and then spoils the anisotropy.", "Spin–orbit coupling is added to the collinear state by second variation. In r²SCAN the spin moments within atomic spheres are Hg 0.22, F1 0.13, F2 0.08 μB.", "The easy axis comes out as c. Spins at right angles to it, along a, cost 0.40 meV per magnetic atom more, so K = 0.270 MJ/m³, to within about 0.060 from the k-points and their smearing.", "Orbital moments within atomic spheres, in second variation, with the spins along c and then along a, and positive where parallel to the atom's spin: Hg 0.116 and 0.121; F1 0.008 and 0.001; F2 −0.006 and −0.007 μB.", "The remaining notes are on the crystal's structure and ground state.", "The Hg ions lie on a symmetry axis and, by a rough count from the net moment, may have their d level partly filled. Uniform strains that split it led to no clearly lower state, but no run started from a Jahn–Teller distortion that alternates from ion to ion. So r²SCAN could have missed a gap that needs such a distortion, or an order of the orbitals or charges.", "The ground state's Fermi level lies less than 0.1 eV below a gap of about 4.4 eV, with 1 hole between them for every 14 atoms."]}, "run_times": {"this_property": ["r²SCAN single point with force-theorem magnetic anisotropy, 2 runs (14 atoms, 240 k-points, spin-polarised): 54 s and 2.2 min (1,920-point k-mesh for the non-self-consistent bands) on 16 vCPUs (Intel Xeon).", "pymatgen, Ewald sums of magnetic dipoles: 1 s on 4 vCPUs (AMD EPYC).", "Together these used 49 vCPU-minutes."]}}